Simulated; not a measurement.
{"series": "Responses to fields and strains: Fluorite oxides with 4 Ga on cation sites and 4 Ta on cation sites, in a cell of 32 formula units, stress-free", "what_changes": "the host", "about": "These values are gathered from the members' own records, and the series may have further members that aren't given here. A pair of members is compared in the methods that have both. The methods disagree on it if two put it in opposite orders, each by more than any stated margin, and it's otherwise too close to tell if one is within that margin. Signs are counted likewise. A percentage is null where the mean size is within the margin. Agreement between methods doesn't show that they're right.", "quantities": [{"quantity": "the polar phase's mean static permittivity", "methods_and_checks": ["DFT, for one domain at 0 K, from structures that the learned potential PET-MAD proposed. Each functional has its own relaxations. Against measurements, the static permittivity of stress-free cells in r²SCAN+rVV10 had errors of −31 to +145% (8 values) in HfO2 and its alloys and −11 to +27% (6 values) in ZrO2 and its alloys."], "members": [{"member": "Hf0.5Zr0.5O2", "note": "In r²SCAN and HSE06 the polar cell lies 33 to 36% of the way from the pure phase to the tetragonal phase, so its piezoelectric constants can be far from an undistorted one's.", "r²SCAN+rVV10": 25.8, "r²SCAN": 33.0, "PBEsol": 26.9, "LDA": 24.6, "HSE06": 33.3}, {"member": "HfO2", "note": "In r²SCAN the polar cell lies 30% of the way from the pure phase to the tetragonal phase, so its piezoelectric constants can be far from an undistorted one's.", "r²SCAN+rVV10": 23.6, "r²SCAN": 31.6, "PBEsol": 25.0, "LDA": 23.1}, {"member": "ZrO2", "note": "Its own record lists a doubt. The polar phase's ions don't respond linearly to fields of ±1 MV/cm in r²SCAN+rVV10, so its linear values may hold only for much smaller ones. The polar phase's ions don't respond linearly to strains of ±0.5% in r²SCAN+rVV10, so its linear values may hold only for much smaller ones.", "r²SCAN+rVV10": 33.2, "PBEsol": 30.2, "LDA": 27.0}], "agreement": {"margin": 0.3, "all methods": {"on_each_member's_sign": {"agree": 3, "disagree": 0}, "on_each_pair's_order": {"agree": 3, "disagree": 0}}, "PBEsol against r²SCAN+rVV10": {"on_each_member's_sign": {"agree": 3, "disagree": 0}, "on_each_pair's_order": {"agree": 3, "disagree": 0}, "mean_difference": -0.167, "mean_absolute_difference_as_percent_of_the_mean_size": 6.7, "mean_absolute_difference_in_changes_between_members_as_percent_of_their_mean_size": 45.8}, "LDA against r²SCAN+rVV10": {"on_each_member's_sign": {"agree": 3, "disagree": 0}, "on_each_pair's_order": {"agree": 3, "disagree": 0}, "mean_difference": -2.63, "mean_absolute_difference_as_percent_of_the_mean_size": 9.6, "mean_absolute_difference_in_changes_between_members_as_percent_of_their_mean_size": 59.4}, "r²SCAN against r²SCAN+rVV10": {"on_each_member's_sign": {"agree": 2, "disagree": 0}, "on_each_pair's_order": {"agree": 1, "disagree": 0}, "mean_difference": 7.6, "mean_absolute_difference_as_percent_of_the_mean_size": 30.8, "mean_absolute_difference_in_changes_between_members_as_percent_of_their_mean_size": 36.4}}}, {"quantity": "the polar phase's e33, in C/m²", "methods_and_checks": ["DFT, for one domain at 0 K, from structures that the learned potential PET-MAD proposed. Each functional has its own relaxations. Signs are for an axis along the polarisation, as counted from the fluorite structure. This quantity wasn't checked against measurements in HfO2 or ZrO2."], "members": [{"member": "Hf0.5Zr0.5O2", "note": "In r²SCAN and HSE06 the polar cell lies 33 to 36% of the way from the pure phase to the tetragonal phase, so its piezoelectric constants can be far from an undistorted one's.", "r²SCAN+rVV10": -2.11, "r²SCAN": -3.16, "PBEsol": -1.9, "LDA": -1.86, "HSE06": -2.99}, {"member": "HfO2", "note": "In r²SCAN the polar cell lies 30% of the way from the pure phase to the tetragonal phase, so its piezoelectric constants can be far from an undistorted one's.", "r²SCAN+rVV10": -1.84, "r²SCAN": -3.88, "PBEsol": -1.72, "LDA": -1.71}, {"member": "ZrO2", "note": "Its own record lists a doubt. The polar phase's ions don't respond linearly to fields of ±1 MV/cm in r²SCAN+rVV10, so its linear values may hold only for much smaller ones. The polar phase's ions don't respond linearly to strains of ±0.5% in r²SCAN+rVV10, so its linear values may hold only for much smaller ones.", "r²SCAN+rVV10": -3.92, "PBEsol": -2.3, "LDA": -2.13}], "agreement": {"margin": 0.015, "all methods": {"on_each_member's_sign": {"agree": 3, "disagree": 0}, "on_each_pair's_order": {"agree": 2, "disagree": 1}}, "PBEsol against r²SCAN+rVV10": {"on_each_member's_sign": {"agree": 3, "disagree": 0}, "on_each_pair's_order": {"agree": 3, "disagree": 0}, "mean_difference": 0.65, "mean_absolute_difference_as_percent_of_the_mean_size": 24.8, "mean_absolute_difference_in_changes_between_members_as_percent_of_their_mean_size": 72.1}, "LDA against r²SCAN+rVV10": {"on_each_member's_sign": {"agree": 3, "disagree": 0}, "on_each_pair's_order": {"agree": 3, "disagree": 0}, "mean_difference": 0.723, "mean_absolute_difference_as_percent_of_the_mean_size": 27.6, "mean_absolute_difference_in_changes_between_members_as_percent_of_their_mean_size": 79.8}, "r²SCAN against r²SCAN+rVV10": {"on_each_member's_sign": {"agree": 2, "disagree": 0}, "on_each_pair's_order": {"agree": 0, "disagree": 1}, "mean_difference": -1.55, "mean_absolute_difference_as_percent_of_the_mean_size": 78.2, "mean_absolute_difference_in_changes_between_members_as_percent_of_their_mean_size": 366.7}}}, {"quantity": "the polar phase's d33 with its plane clamped, in pm/V", "methods_and_checks": ["DFT, for one domain at 0 K, from structures that the learned potential PET-MAD proposed. Each functional has its own relaxations. Signs are for an axis along the polarisation, as counted from the fluorite structure. This quantity wasn't checked against measurements in HfO2 or ZrO2."], "members": [{"member": "Hf0.5Zr0.5O2", "note": "In r²SCAN and HSE06 the polar cell lies 33 to 36% of the way from the pure phase to the tetragonal phase, so its piezoelectric constants can be far from an undistorted one's. The polar phase's softest strain has a modulus of 65 GPa in r²SCAN+rVV10, 29 GPa in r²SCAN, 62 GPa in PBEsol, 72 GPa in LDA and 17 GPa in HSE06, so the constants d that involve it are uncertain.", "r²SCAN+rVV10": -5.67, "r²SCAN": -9.46, "PBEsol": -5.27, "LDA": -4.89, "HSE06": -8.62}, {"member": "HfO2", "note": "In r²SCAN the polar cell lies 30% of the way from the pure phase to the tetragonal phase, so its piezoelectric constants can be far from an undistorted one's. The polar phase's softest strain has a modulus of 70 GPa in r²SCAN+rVV10, 21 GPa in r²SCAN, 65 GPa in PBEsol and 75 GPa in LDA, so the constants d that involve it are uncertain.", "r²SCAN+rVV10": -4.73, "r²SCAN": -11.88, "PBEsol": -4.63, "LDA": -4.34}, {"member": "ZrO2", "note": "Its own record lists a doubt. The polar phase's ions don't respond linearly to fields of ±1 MV/cm in r²SCAN+rVV10, so its linear values may hold only for much smaller ones. The polar phase's ions don't respond linearly to strains of ±0.5% in r²SCAN+rVV10, so its linear values may hold only for much smaller ones.", "r²SCAN+rVV10": -12.55, "PBEsol": -6.6, "LDA": -5.72}], "agreement": {"margin": 0.05, "all methods": {"on_each_member's_sign": {"agree": 3, "disagree": 0}, "on_each_pair's_order": {"agree": 2, "disagree": 1}}, "PBEsol against r²SCAN+rVV10": {"on_each_member's_sign": {"agree": 3, "disagree": 0}, "on_each_pair's_order": {"agree": 3, "disagree": 0}, "mean_difference": 2.15, "mean_absolute_difference_as_percent_of_the_mean_size": 28.1, "mean_absolute_difference_in_changes_between_members_as_percent_of_their_mean_size": 74.8}, "LDA against r²SCAN+rVV10": {"on_each_member's_sign": {"agree": 3, "disagree": 0}, "on_each_pair's_order": {"agree": 3, "disagree": 0}, "mean_difference": 2.67, "mean_absolute_difference_as_percent_of_the_mean_size": 34.9, "mean_absolute_difference_in_changes_between_members_as_percent_of_their_mean_size": 82.4}, "r²SCAN against r²SCAN+rVV10": {"on_each_member's_sign": {"agree": 2, "disagree": 0}, "on_each_pair's_order": {"agree": 0, "disagree": 1}, "mean_difference": -5.47, "mean_absolute_difference_as_percent_of_the_mean_size": 105.2, "mean_absolute_difference_in_changes_between_members_as_percent_of_their_mean_size": 357.4}}}, {"quantity": "the tetragonal phase's mean static permittivity", "methods_and_checks": ["DFT, for one domain at 0 K, from structures that the learned potential PET-MAD proposed. Each functional has its own relaxations. Against measurements, the static permittivity of stress-free cells in r²SCAN+rVV10 had errors of −31 to +145% (8 values) in HfO2 and its alloys and −11 to +27% (6 values) in ZrO2 and its alloys."], "members": [{"member": "Hf0.5Zr0.5O2", "note": "In every method the tetragonal cell has distorted with the cell's own period, and only 42 to 75% of the Hf and Zr that could have eight bonds keep them. That can halve its permittivity. In r²SCAN+rVV10 the tetragonal cell would deform if it were wholly free, so its permittivity is only that of a held cell. The other methods weren't tested for that. The tetragonal phase's ions don't respond linearly to fields of ±1 MV/cm in r²SCAN+rVV10, so its linear values may hold only for much smaller ones.", "PBEsol": 44.2, "LDA": 40.5, "HSE06": 42.4}, {"member": "HfO2", "note": "In every method the tetragonal cell has distorted with the cell's own period, and only 29 to 46% of the Hf and Zr that could have eight bonds keep them. That can halve its permittivity. In r²SCAN+rVV10 the tetragonal cell would deform if it were wholly free, so its permittivity is only that of a held cell. The other methods weren't tested for that.", "PBEsol": 55.2, "LDA": 35.4, "HSE06": 35.9}, {"member": "ZrO2", "note": "In every method the tetragonal cell has distorted with the cell's own period, and only 46 to 79% of the Hf and Zr that could have eight bonds keep them. That can halve its permittivity.", "r²SCAN+rVV10": 38.6, "r²SCAN": 55.2, "PBEsol": 40.3, "LDA": 36.8, "HSE06": 44.1}]}, {"quantity": "the monoclinic phase's mean static permittivity", "methods_and_checks": ["DFT, for one domain at 0 K, from structures that the learned potential PET-MAD proposed. Each functional has its own relaxations. Against measurements, the static permittivity of stress-free cells in r²SCAN+rVV10 had errors of −31 to +145% (8 values) in HfO2 and its alloys and −11 to +27% (6 values) in ZrO2 and its alloys."], "members": [{"member": "Hf0.5Zr0.5O2", "r²SCAN+rVV10": 19.7, "r²SCAN": 20.2, "PBEsol": 20.8, "LDA": 19.7, "HSE06": 19.5}, {"member": "HfO2", "r²SCAN+rVV10": 18.9, "r²SCAN": 19.4, "PBEsol": 20.0, "LDA": 19.0, "HSE06": 18.7}, {"member": "ZrO2", "r²SCAN+rVV10": 20.7, "r²SCAN": 21.2, "PBEsol": 21.7, "LDA": 20.5, "HSE06": 20.3}], "agreement": {"margin": 0.2, "all methods": {"on_each_member's_sign": {"agree": 3, "disagree": 0}, "on_each_pair's_order": {"agree": 3, "disagree": 0}}, "r²SCAN against r²SCAN+rVV10": {"on_each_member's_sign": {"agree": 3, "disagree": 0}, "on_each_pair's_order": {"agree": 3, "disagree": 0}, "mean_difference": 0.5, "mean_absolute_difference_as_percent_of_the_mean_size": 2.5, "mean_absolute_difference_in_changes_between_members_as_percent_of_their_mean_size": 0.0}, "PBEsol against r²SCAN+rVV10": {"on_each_member's_sign": {"agree": 3, "disagree": 0}, "on_each_pair's_order": {"agree": 3, "disagree": 0}, "mean_difference": 1.07, "mean_absolute_difference_as_percent_of_the_mean_size": 5.4, "mean_absolute_difference_in_changes_between_members_as_percent_of_their_mean_size": 5.6}, "LDA against r²SCAN+rVV10": {"on_each_member's_sign": {"agree": 3, "disagree": 0}, "on_each_pair's_order": {"agree": 3, "disagree": 0}, "mean_difference": -0.0333, "mean_absolute_difference_as_percent_of_the_mean_size": 0.5, "mean_absolute_difference_in_changes_between_members_as_percent_of_their_mean_size": 16.7}, "HSE06 against r²SCAN+rVV10": {"on_each_member's_sign": {"agree": 3, "disagree": 0}, "on_each_pair's_order": {"agree": 3, "disagree": 0}, "mean_difference": -0.267, "mean_absolute_difference_as_percent_of_the_mean_size": 1.3, "mean_absolute_difference_in_changes_between_members_as_percent_of_their_mean_size": 11.1}}}]}